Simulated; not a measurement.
{"formula": "MgSb2O4", "space_group": "P4_2/mbc", "property": "infrared spectrum", "method": {"name": "r²SCAN, from the harmonic vibrations at Γ and the Born charges", "program": "dft", "known_error": "In our tests of r²SCAN on 200 measured infrared and Raman lines of 41 crystals, half of the frequencies were within 1.6% and nine in ten within 7%, soft ones worst, but no intensity was compared with a measurement."}, "notes": ["By symmetry, the optical modes are 5A1g + 7B1g + 5B2g + 9Eg, seen in Raman spectra alone; 4A2u + 12Eu, seen in infrared spectra alone; and 3A1u + 7A2g + 5B1u + 3B2u, seen in neither.", "Only a few kinds of bond are examined in naming a mode's motion, so it may also stretch others.", "The lines are at their harmonic, transverse frequencies. Stability away from Γ wasn't calculated. Intensities are areas, averaged over directions and for a mole of the formula as it's written. A relative one has the largest as 100, and is null where symmetry forbids the line. Brackets give the direction of the field that is absorbed. Only the main shares of the kinetic energy are given.", "The values leave out spin–orbit coupling.", "The remaining notes are on the crystal's structure and ground state.", "The gap in r²SCAN is typically 20 to 30% too narrow, by our tests."], "caution": "Some of these results are doubtful; see the notes after them.", "values": {"infrared_active_lines": 16, "strongest_line_cm-1": 564, "its_intensity_km_per_mol": 1427, "total_intensity_km_per_mol": 4952, "highest_polar_longitudinal_frequency_cm-1": 730, "lines": [{"frequency_cm-1": 57, "symmetry": "Eg", "relative_intensity": null, "raman_active": true, "kinetic_energy": "Sb 89%"}, {"frequency_cm-1": 62, "symmetry": "B1g", "relative_intensity": null, "raman_active": true, "kinetic_energy": "Sb 80%, O 20%"}, {"frequency_cm-1": 68, "symmetry": "B1u", "relative_intensity": null, "raman_active": false, "kinetic_energy": "Sb 85%"}, {"frequency_cm-1": 88, "symmetry": "A2g", "relative_intensity": null, "raman_active": false, "kinetic_energy": "Sb 84%, O 15%"}, {"frequency_cm-1": 93, "symmetry": "Eu (⊥ c)", "relative_intensity": 3, "raman_active": false, "kinetic_energy": "Sb 83%, O 15%"}, {"frequency_cm-1": 107, "symmetry": "Eu (⊥ c)", "relative_intensity": 0, "raman_active": false, "kinetic_energy": "Sb 81%"}, {"frequency_cm-1": 110, "symmetry": "A2g", "relative_intensity": null, "raman_active": false, "kinetic_energy": "Sb 85%"}, {"frequency_cm-1": 117, "symmetry": "A2u (∥ c)", "relative_intensity": 5, "raman_active": false, "kinetic_energy": "O 67%, Sb 17%, Mg 16%"}, {"frequency_cm-1": 117, "symmetry": "A1g", "relative_intensity": null, "raman_active": true, "kinetic_energy": "Sb 88%"}, {"frequency_cm-1": 129, "symmetry": "B2g", "relative_intensity": null, "raman_active": true, "kinetic_energy": "Sb 85%"}, {"frequency_cm-1": 133, "symmetry": "B1g", "relative_intensity": null, "raman_active": true, "kinetic_energy": "Sb 94%"}, {"frequency_cm-1": 137, "symmetry": "B1u", "relative_intensity": null, "raman_active": false, "kinetic_energy": "O 79%"}, {"frequency_cm-1": 138, "symmetry": "Eg", "relative_intensity": null, "raman_active": true, "kinetic_energy": "O 82%"}, {"frequency_cm-1": 156, "symmetry": "Eu (⊥ c)", "relative_intensity": 0, "raman_active": false, "kinetic_energy": "Sb 78%, O 21%"}, {"frequency_cm-1": 166, "symmetry": "Eg", "relative_intensity": null, "raman_active": true, "kinetic_energy": "Sb 63%, O 24%"}, {"frequency_cm-1": 169, "symmetry": "A1g", "relative_intensity": null, "raman_active": true, "kinetic_energy": "Sb 73%, O 27%"}, {"frequency_cm-1": 176, "symmetry": "B2g", "relative_intensity": null, "raman_active": true, "kinetic_energy": "Sb 83%, O 17%"}, {"frequency_cm-1": 181, "symmetry": "B1u", "relative_intensity": null, "raman_active": false, "kinetic_energy": "O 63%, Mg 36%"}, {"frequency_cm-1": 185, "symmetry": "A1u", "relative_intensity": null, "raman_active": false, "kinetic_energy": "Sb 87%"}, {"frequency_cm-1": 195, "symmetry": "Eu (⊥ c)", "relative_intensity": 0, "raman_active": false, "kinetic_energy": "O 73%, Mg 19%"}, {"frequency_cm-1": 196, "symmetry": "B2u", "relative_intensity": null, "raman_active": false, "kinetic_energy": "Sb 92%"}, {"frequency_cm-1": 211, "symmetry": "A2u (∥ c)", "relative_intensity": 0, "raman_active": false, "kinetic_energy": "O 69%, Mg 28%"}, {"frequency_cm-1": 216, "symmetry": "A2g", "relative_intensity": null, "raman_active": false, "kinetic_energy": "O 90%"}, {"frequency_cm-1": 270, "symmetry": "B1g", "relative_intensity": null, "raman_active": true, "kinetic_energy": "O 93%"}, {"frequency_cm-1": 282, "symmetry": "Eg", "relative_intensity": null, "raman_active": true, "kinetic_energy": "Mg 77%, O 16%", "motion": "stretches Mg–O"}, {"frequency_cm-1": 284, "symmetry": "Eu (⊥ c)", "relative_intensity": 3, "raman_active": false, "kinetic_energy": "O 55%, Sb 26%, Mg 19%"}, {"frequency_cm-1": 296, "symmetry": "B1g", "relative_intensity": null, "raman_active": true, "kinetic_energy": "O 84%"}, {"frequency_cm-1": 299, "symmetry": "A1g", "relative_intensity": null, "raman_active": true, "kinetic_energy": "O 76%, Sb 24%"}, {"frequency_cm-1": 305, "symmetry": "Eg", "relative_intensity": null, "raman_active": true, "kinetic_energy": "Mg 68%, O 25%"}, {"frequency_cm-1": 306, "symmetry": "Eu (⊥ c)", "relative_intensity": 1, "raman_active": false, "kinetic_energy": "O 69%, Mg 23%"}, {"frequency_cm-1": 325, "symmetry": "Eg", "relative_intensity": null, "raman_active": true, "kinetic_energy": "O 74%, Mg 22%", "motion": "stretches Mg–O"}, {"frequency_cm-1": 360, "symmetry": "B2g", "relative_intensity": null, "raman_active": true, "kinetic_energy": "O 84%, Sb 16%"}, {"frequency_cm-1": 367, "symmetry": "Eu (⊥ c)", "relative_intensity": 62, "raman_active": false, "kinetic_energy": "Mg 49%, O 47%", "motion": "stretches Mg–O"}, {"frequency_cm-1": 383, "symmetry": "A2g", "relative_intensity": null, "raman_active": false, "kinetic_energy": "O 83%"}, {"frequency_cm-1": 389, "symmetry": "A1u", "relative_intensity": null, "raman_active": false, "kinetic_energy": "O 89%", "motion": "stretches Mg–O"}, {"frequency_cm-1": 414, "symmetry": "B1u", "relative_intensity": null, "raman_active": false, "kinetic_energy": "O 51%, Mg 49%", "motion": "stretches Mg–O"}, {"frequency_cm-1": 414, "symmetry": "A2u (∥ c)", "relative_intensity": 34, "raman_active": false, "kinetic_energy": "O 51%, Mg 49%", "motion": "stretches Mg–O"}, {"frequency_cm-1": 415, "symmetry": "Eu (⊥ c)", "relative_intensity": 6, "raman_active": false, "kinetic_energy": "Mg 63%, O 26%", "motion": "stretches Mg–O"}, {"frequency_cm-1": 439, "symmetry": "Eg", "relative_intensity": null, "raman_active": true, "kinetic_energy": "O 83%", "motion": "stretches Mg–O"}, {"frequency_cm-1": 441, "symmetry": "B1g", "relative_intensity": null, "raman_active": true, "kinetic_energy": "Mg 88%", "motion": "stretches Mg–O"}, {"frequency_cm-1": 448, "symmetry": "B2u", "relative_intensity": null, "raman_active": false, "kinetic_energy": "O 100%", "motion": "stretches Mg–O"}, {"frequency_cm-1": 450, "symmetry": "A2g", "relative_intensity": null, "raman_active": false, "kinetic_energy": "Mg 85%", "motion": "stretches Mg–O"}, {"frequency_cm-1": 480, "symmetry": "A1g", "relative_intensity": null, "raman_active": true, "kinetic_energy": "O 90%", "motion": "stretches Sb–O and Mg–O"}, {"frequency_cm-1": 490, "symmetry": "B2u", "relative_intensity": null, "raman_active": false, "kinetic_energy": "O 92%", "motion": "stretches Mg–O and Sb–O"}, {"frequency_cm-1": 493, "symmetry": "Eg", "relative_intensity": null, "raman_active": true, "kinetic_energy": "O 94%", "motion": "stretches Mg–O"}, {"frequency_cm-1": 508, "symmetry": "Eu (⊥ c)", "relative_intensity": 42, "raman_active": false, "kinetic_energy": "O 85%", "motion": "stretches Mg–O and Sb–O"}, {"frequency_cm-1": 524, "symmetry": "A1u", "relative_intensity": null, "raman_active": false, "kinetic_energy": "O 99%", "motion": "stretches Mg–O"}, {"frequency_cm-1": 536, "symmetry": "B2g", "relative_intensity": null, "raman_active": true, "kinetic_energy": "O 92%", "motion": "stretches Mg–O and Sb–O"}, {"frequency_cm-1": 562, "symmetry": "B1u", "relative_intensity": null, "raman_active": false, "kinetic_energy": "O 93%", "motion": "stretches Sb–O"}, {"frequency_cm-1": 563, "symmetry": "Eg", "relative_intensity": null, "raman_active": true, "kinetic_energy": "O 93%", "motion": "stretches Sb–O"}, {"frequency_cm-1": 564, "symmetry": "A2u (∥ c)", "relative_intensity": 100, "raman_active": false, "kinetic_energy": "O 93%", "motion": "stretches Sb–O"}, {"frequency_cm-1": 611, "symmetry": "A2g", "relative_intensity": null, "raman_active": false, "kinetic_energy": "O 92%", "motion": "stretches Sb–O"}, {"frequency_cm-1": 612, "symmetry": "Eu (⊥ c)", "relative_intensity": 0, "raman_active": false, "kinetic_energy": "O 93%", "motion": "stretches Sb–O"}, {"frequency_cm-1": 646, "symmetry": "Eu (⊥ c)", "relative_intensity": 84, "raman_active": false, "kinetic_energy": "O 91%", "motion": "stretches Sb–O"}, {"frequency_cm-1": 665, "symmetry": "B1g", "relative_intensity": null, "raman_active": true, "kinetic_energy": "O 95%", "motion": "stretches Sb–O"}, {"frequency_cm-1": 689, "symmetry": "B1g", "relative_intensity": null, "raman_active": true, "kinetic_energy": "O 92%", "motion": "stretches Sb–O"}, {"frequency_cm-1": 694, "symmetry": "A1g", "relative_intensity": null, "raman_active": true, "kinetic_energy": "O 95%", "motion": "stretches Sb–O"}, {"frequency_cm-1": 709, "symmetry": "Eu (⊥ c)", "relative_intensity": 4, "raman_active": false, "kinetic_energy": "O 93%", "motion": "stretches Sb–O"}, {"frequency_cm-1": 736, "symmetry": "B2g", "relative_intensity": null, "raman_active": true, "kinetic_energy": "O 92%", "motion": "stretches Sb–O"}, {"frequency_cm-1": 751, "symmetry": "A2g", "relative_intensity": null, "raman_active": false, "kinetic_energy": "O 93%", "motion": "stretches Sb–O"}]}, "structure": {"cell": {"a": 8.506, "c": 5.957}, "sites": [["Mg", "4d", 0, 0.5, 0.25], ["Sb", "8h", 0.1651, 0.1751, 0], ["O", "8g", 0.1773, 0.6773, 0.25], ["O", "8h", 0.1341, 0.4002, 0]], "relaxed_in": "r²SCAN", "starting_structure": "a calculated one from the Materials Project"}, "ground_state": {"method": "r²SCAN", "program": "dft", "energy_above_hull_meV_per_atom": 0, "magnetic_order": "none"}, "notes_on_the_results": {"notes": ["The second strongest line, at 646 cm⁻¹, is 84% as strong as the strongest, so a small error could make them change places.", "The Born charges, as means over directions and each element's atoms, are 2.20 for Mg, 3.07 for Sb and −2.09 for O. A line's dipole needn't follow from the mean Born charges, since their principal values run from 2.30 to 3.50 for Sb and from −3.65 to −1.07 for O."]}, "run_times": {"this_property": ["r²SCAN DFPT Γ-point phonons, permittivity and Born charges with their ground state (28 atoms, 54 k-points, further k-points of its own for the field's response): 5.7 min on 4 vCPUs (AMD EPYC 9R45)."]}}